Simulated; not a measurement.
{"formula": "SrPdO3", "space_group": "P6_3mc", "property": "phonon spectrum", "method": {"name": "harmonic phonons by finite displacements in r²SCAN", "program": "Our DFT code for the forces and phonopy 4.13 for the interpolation, with our own scripts for the force constants and sums", "known_error": "In our tests of r²SCAN, 11 of 136 crystals with a measured structure had an imaginary mode, and in 7 crystals whose lowest mode was at 20i to 73i cm⁻¹, VASP's lay within 9 cm⁻¹ of it."}, "notes": ["The force constants are from frozen waves at 4 distinct wavevectors, on a superlattice that is at least 10 Å across.", "The LO–TO splitting is from Born charges and ε∞ found by perturbation theory in our DFT code with r²SCAN.", "The optical frequencies at Γ are without the shift of the longitudinal modes.", "The zone's boundary is listed only where a wave doubles the cell.", "The dispersion's lines are in the reciprocal axes of the conventional cell, and run from Γ up to the wave that doubles the primitive cell. A point with * is interpolated, which is least sure for the lowest branches, and can make a real mode imaginary. At ζ = 0 the longitudinal modes have their shift for that direction.", "A negative frequency is an imaginary one.", "The remaining notes are on the crystal's structure and ground state.", "In our tests on compounds of Rh, Ir, Pd, Pt or Au with oxygen or a halogen, the gap in r²SCAN was typically 30 to 50% narrower than HSE06's, which may itself be too wide."], "caution": "Some of these results are doubtful; see the notes after them.", "values": {"has_imaginary_modes": true, "most_imaginary_frequency_cm-1": -113, "most_imaginary_at": "Γ", "highest_frequency_cm-1": 648, "optical_frequencies_at_gamma_cm-1": [-113, 102, 116, 116, 120, 120, 121, 204, 204, 253, 269, 269, 374, 374, 405, 431, 431, 468, 472, 472, 510, 543, 543, 579, 579, 630, 632], "highest_longitudinal_frequency_at_gamma_cm-1": 638, "frequencies_at_zone_boundary_cm-1": {"M": [16, 41, 63, 82, 90, 102, 108, 133, 140, 164, 207, 220, 251, 281, 296, 358, 379, 400, 430, 447, 459, 470, 478, 498, 541, 571, 581, 587, 618, 648], "A": [72, 72, 72, 72, 105, 105, 124, 124, 124, 124, 160, 160, 260, 260, 337, 337, 337, 337, 472, 472, 472, 472, 557, 557, 557, 557, 576, 576, 634, 634], "L": [76, 76, 86, 86, 120, 120, 126, 126, 144, 144, 204, 204, 248, 248, 320, 320, 355, 355, 469, 469, 484, 484, 544, 544, 556, 556, 580, 580, 603, 603]}, "dispersion_cm-1": {"(ζ, 0, 0)": {"ζ = 0": [-113, 0, 0, 0, 102, 116, 116, 120, 121, 190, 204, 204, 253, 269, 269, 374, 379, 405, 431, 431, 468, 472, 473, 510, 543, 543, 579, 630, 632, 638], "ζ = 1/4*": [-76, 14, 46, 71, 97, 107, 110, 116, 132, 181, 206, 213, 249, 277, 282, 367, 380, 403, 430, 439, 460, 471, 477, 505, 542, 552, 580, 615, 622, 645], "ζ = 1/2": [16, 41, 63, 82, 90, 102, 108, 133, 140, 164, 207, 220, 251, 281, 296, 358, 379, 400, 430, 447, 459, 470, 478, 498, 541, 571, 581, 587, 618, 648]}, "(ζ, ζ, 0)": {"ζ = 0": [-113, 0, 0, 0, 102, 116, 116, 120, 121, 190, 204, 204, 253, 269, 269, 374, 379, 405, 431, 431, 468, 472, 473, 510, 543, 543, 579, 630, 632, 638], "ζ = 1/3*": [8, 59, 81, 85, 85, 108, 108, 135, 135, 158, 215, 215, 271, 271, 286, 370, 370, 399, 439, 439, 454, 476, 476, 496, 548, 548, 585, 615, 623, 623], "ζ = 1/2": [16, 41, 63, 82, 90, 102, 108, 133, 140, 164, 207, 220, 251, 281, 296, 358, 379, 400, 430, 447, 459, 470, 478, 498, 541, 571, 581, 587, 618, 648]}, "(0, 0, ζ)": {"ζ = 0": [-113, 0, 0, 0, 116, 116, 120, 120, 120, 121, 204, 204, 253, 269, 269, 374, 374, 405, 431, 431, 472, 472, 510, 543, 543, 579, 579, 606, 632, 637], "ζ = 1/4*": [-40, -12, -12, 81, 110, 110, 117, 118, 118, 159, 165, 165, 230, 299, 299, 356, 363, 363, 447, 447, 478, 478, 538, 546, 546, 572, 572, 600, 633, 635], "ζ = 1/2": [72, 72, 72, 72, 105, 105, 124, 124, 124, 124, 160, 160, 260, 260, 337, 337, 337, 337, 472, 472, 472, 472, 557, 557, 557, 557, 576, 576, 634, 634]}}, "density_of_states": {"bin_width_cm-1": 40, "percent_of_modes": [1, 7, 13, 11, 5, 3, 3, 5, 5, 5, 2, 10, 5, 10, 6, 7, 1], "percent_imaginary": 0.6}, "mean_frequency_cm-1": null, "zero_point_energy_meV_per_atom": null, "vibrational_entropy_J_per_K_mol_atoms": null, "isochoric_heat_capacity_J_per_K_mol_atoms": null}, "structure": {"cell": {"a": 5.5, "c": 5.32}, "sites": [["Sr", "2b", "1/3", "2/3", 0], ["Pd", "2a", 0, 0, 0.123], ["O", "6c", 0.1576, 0.8424, 0.3698]], "relaxed_in": "r²SCAN", "starting_structure": "a calculated one from the Open Quantum Materials Database"}, "ground_state": {"method": "r²SCAN", "program": "our DFT code", "energy_above_hull_meV_per_atom": 33, "magnetic_order": "none"}, "notes_on_the_results": {"notes": ["There are imaginary modes at 1 of the 4 wavevectors that were calculated. The lowest calculated mode is 113i cm⁻¹ at Γ. It has 100% of its kinetic energy on O, and moves the atoms mostly perpendicular to c. O moves furthest. So the crystal would distort at 0 K, unless zero-point motion prevents it. Heat can make such a structure stable, which harmonic phonons can't show.", "The sums over the modes don't count as values, since they need every mode to be real. With every imaginary mode, which is 0.6% of all, taken as a real one of the same size, the sums over the zone give a mean frequency of 325 cm⁻¹, a zero-point energy of 60.4 meV per atom, and at 298 K an entropy of 23.1 and a heat capacity of 19.7 J/(K·mol of atoms). The lowest gap in the spectrum runs from 405 to 430 cm⁻¹.", "The remaining notes are on the crystal's structure and ground state.", "Another structure of this formula, one from OQMD in space group C222_1, lies 24 meV per atom below the crystal."]}, "run_times": {"this_property": ["Our DFT code, r²SCAN single point, 9 runs (10 atoms, 6×6×6 k-mesh): 17 to 39 s each on 4 vCPUs (Intel Xeon), summing to 4.8 min.", "Our DFT code, r²SCAN single point, 22 runs (20 atoms, 108 k-points): 13 to 49 s each on 16 vCPUs, summing to 11 min.", "Our DFT code, r²SCAN DFPT permittivity and Born charges with their ground state (10 atoms, 5×5×5 k-mesh, further k-points of its own for the field's response): 18 s on 16 vCPUs (Intel Xeon).", "phonopy, phonon spectrum and thermal properties from given force constants (10 atoms): 4 s on 4 vCPUs (AMD EPYC).", "phonopy, phonon density of states from given force constants (10 atoms): 2 s on 4 vCPUs (AMD EPYC).", "phonopy, phonon dispersion from given force constants (10 atoms): 2 s on 4 vCPUs (AMD EPYC).", "Together these used 3.3 vCPU-hours."]}}